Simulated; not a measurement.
{"formula": "La2Pt3P", "space_group": "Fmmm", "property": "plasma frequency and Fermi velocity", "method": {"name": "r²SCAN", "program": "The DFT code and BoltzTraP2 26.3.1", "known_error": "In our tests on 28 metals, its plasma frequencies missed the measured ones by 13% in the median and were mostly too high, most of all in the magnets Fe and FeSn, at 1.7 and 2.6 times the measured."}, "notes": ["BoltzTraP2 interpolated the bands from 942 irreducible k-points. The sums over the Fermi surface are at 300 K, without spin–orbit coupling. The plasma frequency is Drude's, unscreened. All electrons are taken to have one mean free path λ, which isn't calculated. Correlations that make electrons heavier are left out."], "structure": {"cell": {"a": 8.139, "b": 8.664, "c": 15.043}, "sites": [["La", "8f", 0.25, 0.25, 0.25], ["La", "8g", 0.2391, 0, 0], ["Pt", "8i", 0, 0, 0.1763], ["Pt", "16m", 0, 0.2357, 0.4123], ["P", "8i", 0, 0, 0.3342]], "relaxed_in": "r²SCAN", "starting_structure": "a calculated one from the Alexandria database"}, "values": {"plasma_frequency_eV": 2.09, "rms_fermi_velocity_1e5_m_per_s": 3.2, "resistivity_times_mean_free_path_1e-16_ohm_m2": 40.7, "lowest_plasma_frequency_eV": 2.02, "highest_plasma_frequency_eV": 2.17, "resistivity_times_mean_free_path_along_best_axis_1e-16_ohm_m2": 35.4, "resistivity_times_mean_free_path_along_worst_axis_1e-16_ohm_m2": 47.7}, "ground_state": {"method": "r²SCAN", "program": "dft", "energy_above_hull_meV_per_atom": 27, "magnetic_order": "none"}, "notes_on_the_results": {"notes": ["The plasma frequency is 2.17 eV along c, 2.07 along a and 2.02 along b, with a root mean square of 2.09. On their own k-mesh, these sums have 0.36 states per eV and atom at the Fermi level.", "The resistivity times λ is 35.4 × 10⁻¹⁶ Ω m² along c, 41.0 along b and 47.7 along a, with a harmonic mean of 40.7.", "The remaining notes are on the crystal's structure and ground state.", "Spin–orbit coupling takes the ground state's density of states at the Fermi level from 0.39 to 0.28 per eV per atom."]}, "run_times": {"this_property": ["r²SCAN single point with band energies, 7 runs (12 atoms, 192 k-points): from 12 s (bands at 62 k-points) to 45 s (bands at 942 k-points) on 16 vCPUs (AMD EPYC), summing to 3.4 min.", "BoltzTraP2, band interpolation and Boltzmann transport, 4 runs (12 atoms, 5 bands): from 2 s (62 irreducible k-points) to 7 s (942 irreducible k-points) on 4 vCPUs (AMD EPYC), summing to 15 s.", "Together these used 55 vCPU-minutes."]}}